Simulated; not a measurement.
{"material": "amorphous Al₀.₇Si₀.₃O₁.₂N₀.₃ on 4H-SiC", "family": "amorphous insulators on GaN and silicon carbide", "design": {"channel": "4H-SiC", "host": "Al", "guest": "Si", "share": 0.3, "nitrogen": 0.2}, "what": "one cell of amorphous Al₀.₇Si₀.₃O₁.₂N₀.₃", "formula": "Al35N15O60Si15", "method": "Quenched from the melt with the learned potential PET-MAD, which also gave the vibrations, and relaxed with its cell in r²SCAN (our DFT code). The gap with vibrations is from one snapshot, so its difference from the gap at rest is noisy. A gap is at Γ. It passes over one filled level for every 20 anions, and up to as many empty ones that are spread over fewer than ten atoms. Our DFT code is version 0.2.0, and VASP is version 6.6.1, in our patched build r10. PET-MAD gives forces in two ways, as the gradient of its energy and by a quicker direct prediction, which needn't agree with it. This cell was quenched with the gradient, and the glasses in the method's own check against measurements with the direct forces. The optical permittivity is from r²SCAN in VASP.", "check_against_measurements": {"summary": "Barriers for holes were compared with 18 photoemission values from three groups, mostly of simple oxides on GaN. A change of insulator within one group's values was 0.63 eV off, against 1.03 eV for predicting no change, but among the metal oxides alone it was hardly better than predicting no change. Barriers for electrons failed the same check (1.6 eV off, no better than no change), and oxynitrides, the interface's own dipole and the other properties are unchecked.", "properties": {"barrier for holes": {"bar": "missed, with an error in a change of 0.63 eV, where 0.5 was allowed and predicting no change gives 1.03", "least_change_taken_as_resolved": "0.65 eV"}}, "failed": {"barrier for electrons": "an error in a change of 1.63 eV, against a bar of 0.50 and 1.60 for predicting no change"}}, "known_limit": "Against 12 measured cases on GaN and SiC, ten of this method's conduction edges were within about 0.8 eV, as often high as low. MgO's was about 3 eV too low, and that of an oxide of Al and Ti 1.5 eV too high. So a change in the barrier for electrons between insulators was no better than predicting none.", "caveats": ["By our own rule, a cell is partly crystallised if its cations' strongest Bragg peak is over half a perfect crystal's. Glassy ones have 0.15 to 0.4 of it, and some lie between.", "The hybrid's gaps of these glasses can miss those of real films by about 2 eV either way. Silica's is 9.9 eV against a measured 8.9 (Afanas'ev and Stesmans, 2000), and MgO's barriers on GaN are 2.3 eV for holes and 0.1 for electrons, against a measured 1.2 and 2.8 (Supardan and colleagues, 2019)."], "quench_ps": 13.8, "partly_crystallised": false, "density_g_cm3": 2.832, "optical_permittivity_zz": 2.838, "gap_ev": {"r2scan": 3.686, "hse06": 4.689, "dielectric_dependent_pbe0": 6.386, "dielectric_dependent_pbe0_with_vibrations": 6.251}, "cations": {"Al": {"anions_around": 4.314, "median_bond_angstrom": 1.825}, "Si": {"anions_around": 4.067, "median_bond_angstrom": 1.662}}, "largest_force_left_ev_angstrom": 0.034, "structure_from_learned_potential": {"lattice_angstrom": [[11.428, 0.0, 0.0], [0.0, 11.428, 0.0], [0.0, 0.0, 11.428]], "sites_fractional": [["Al", 0.727, 0.6738, 0.3268], ["N", 0.3771, 0.928, 0.6689], ["O", 0.5951, 0.7488, 0.3105], ["O", 0.8819, 0.1816, 0.2535], ["Al", 0.1334, 0.5819, 0.5145], ["Al", 0.9543, 0.3822, 0.5016], ["O", 0.4049, 0.2265, 0.0952], ["Si", 0.2829, 0.0388, 0.619], ["Al", 0.8588, 0.94, 0.5939], ["Al", 0.1365, 0.3098, 0.8734], ["Si", 0.3504, 0.1848, 0.9621], ["O", 0.7472, 0.0986, 0.0724], ["O", 0.8384, 0.2985, 0.5476], ["O", 0.4124, 0.569, 0.3385], ["O", 0.0103, 0.2351, 0.7922], ["Al", 0.5204, 0.9961, 0.9073], ["Al", 0.6707, 0.087, 0.7296], ["O", 0.121, 0.8631, 0.3655], ["Al", 0.9832, 0.7978, 0.4111], ["Al", 0.7844, 0.0452, 0.9305], ["N", 0.2613, 0.8303, 0.8663], ["Si", 0.0181, 0.2245, 0.2914], ["O", 0.4695, 0.085, 0.2899], ["O", 0.3182, 0.7502, 0.2572], ["O", 0.8084, 0.3865, 0.8064], ["O", 0.6307, 0.5004, 0.3237], ["O", 0.9386, 0.9583, 0.1764], ["Si", 0.8463, 0.5007, 0.1215], ["O", 0.5472, 0.9647, 0.4704], ["O", 0.0917, 0.2302, 0.1724], ["Si", 0.2952, 0.4294, 0.6667], ["O", 0.9603, 0.985, 0.7107], ["O", 0.9358, 0.5859, 0.7967], ["Al", 0.8936, 0.0226, 0.3045], ["O", 0.0367, 0.7063, 0.522], ["O", 0.6396, 0.4079, 0.5269], ["O", 0.9056, 0.745, 0.0526], ["O", 0.2116, 0.3982, 0.7761], ["O", 0.2753, 0.9926, 0.4717], ["Al", 0.2043, 0.8631, 0.233], ["Si", 0.3747, 0.8256, 0.7773], ["O", 0.7365, 0.0202, 0.6132], ["N", 0.7659, 0.3798, 0.1554], ["Si", 0.3894, 0.6472, 0.5854], ["Al", 0.7542, 0.7229, 0.0475], ["Al", 0.9756, 0.6988, 0.18], ["Si", 0.3277, 0.2691, 0.4907], ["Al", 0.6396, 0.8121, 0.821], ["Al", 0.2777, 0.5974, 0.2724], ["Si", 0.6811, 0.9842, 0.1416], ["O", 0.4108, 0.7587, 0.4929], ["O", 0.8991, 0.9534, 0.9369], ["O", 0.7084, 0.8574, 0.096], ["O", 0.2677, 0.205, 0.3837], ["O", 0.7114, 0.6914, 0.8973], ["O", 0.1315, 0.081, 0.5822], ["Al", 0.5747, 0.4776, 0.6476], ["O", 0.8893, 0.7252, 0.3095], ["N", 0.7351, 0.6029, 0.1599], ["Al", 0.922, 0.8699, 0.8085], ["Al", 0.4533, 0.7235, 0.3419], ["O", 0.6628, 0.196, 0.4276], ["N", 0.4422, 0.3986, 0.6932], ["O", 0.1533, 0.5699, 0.3613], ["O", 0.0985, 0.7888, 0.1492], ["Al", 0.5995, 0.0675, 0.3783], ["Al", 0.7906, 0.5434, 0.8311], ["O", 0.2099, 0.5027, 0.167], ["Al", 0.4166, 0.0657, 0.1394], ["Al", 0.0644, 0.0972, 0.7208], ["N", 0.9785, 0.5385, 0.1691], ["N", 0.2647, 0.0167, 0.2019], ["O", 0.3653, 0.1668, 0.6026], ["O", 0.509, 0.5756, 0.5473], ["Si", 0.1518, 0.734, 0.8566], ["O", 0.4387, 0.2757, 0.8919], ["Si", 0.6972, 0.2766, 0.5356], ["O", 0.6985, 0.5754, 0.699], ["Al", 0.1596, 0.1141, 0.0991], ["Al", 0.0033, 0.5553, 0.9364], ["N", 0.2071, 0.2022, 0.9631], ["Si", 0.6522, 0.4736, 0.1866], ["Si", 0.2046, 0.5069, 0.0186], ["O", 0.1237, 0.6917, 0.7247], ["O", 0.6316, 0.2317, 0.6584], ["Al", 0.3233, 0.0707, 0.345], ["O", 0.1171, 0.9918, 0.0107], ["Al", 0.1005, 0.9968, 0.4514], ["Al", 0.82, 0.234, 0.1208], ["O", 0.4916, 0.842, 0.8631], ["Al", 0.4948, 0.8746, 0.5704], ["N", 0.0218, 0.3535, 0.3618], ["Al", 0.2334, 0.9834, 0.9067], ["O", 0.5507, 0.0064, 0.0863], ["O", 0.0451, 0.102, 0.3556], ["O", 0.2097, 0.0562, 0.7656], ["O", 0.7127, 0.0109, 0.2786], ["Al", 0.9968, 0.889, 0.0482], ["O", 0.7891, 0.1569, 0.8206], ["O", 0.6169, 0.7904, 0.659], ["Al", 0.5151, 0.4696, 0.4212], ["O", 0.5408, 0.4438, 0.1084], ["O", 0.0114, 0.5018, 0.5764], ["O", 0.8554, 0.5205, 0.9786], ["N", 0.8529, 0.7786, 0.6781], ["Si", 0.872, 0.2698, 0.8504], ["O", 0.3326, 0.4642, 0.9888], ["O", 0.0359, 0.8108, 0.8886], ["N", 0.1469, 0.6262, 0.9576], ["Al", 0.4415, 0.3684, 0.0273], ["O", 0.5224, 0.1025, 0.7852], ["O", 0.8965, 0.2543, 0.9884], ["Al", 0.9853, 0.6579, 0.6659], ["O", 0.0896, 0.4212, 0.9734], ["O", 0.2346, 0.3434, 0.5652], ["O", 0.4347, 0.3433, 0.4414], ["N", 0.3747, 0.0399, 0.9657], ["Al", 0.0798, 0.4669, 0.2645], ["O", 0.4074, 0.6995, 0.7161], ["Si", 0.7297, 0.7042, 0.621], ["Al", 0.4794, 0.2428, 0.728], ["N", 0.6757, 0.9629, 0.8545], ["O", 0.745, 0.6742, 0.4863], ["N", 0.2742, 0.5597, 0.5867], ["N", 0.9279, 0.942, 0.4526]]}, "structure_after_r2scan": {"lattice_angstrom": [[11.428, -0.04, -0.136], [-0.04, 11.406, 0.108], [-0.136, 0.108, 11.407]], "sites_fractional": [["Al", 0.7238, 0.6721, 0.3257], ["N", 0.3768, 0.9288, 0.6695], ["O", 0.594, 0.7506, 0.3058], ["O", 0.8826, 0.1802, 0.2515], ["Al", 0.1307, 0.5799, 0.5149], ["Al", 0.9562, 0.3765, 0.5004], ["O", 0.4048, 0.2234, 0.0958], ["Si", 0.2827, 0.0402, 0.6203], ["Al", 0.8581, 0.9424, 0.5918], ["Al", 0.1361, 0.312, 0.8729], ["Si", 0.3495, 0.1837, 0.9612], ["O", 0.7463, 0.0978, 0.071], ["O", 0.839, 0.2942, 0.5462], ["O", 0.4134, 0.5712, 0.3389], ["O", 0.0088, 0.2358, 0.7914], ["Al", 0.5206, 0.9955, 0.909], ["Al", 0.6696, 0.0857, 0.7287], ["O", 0.1198, 0.8622, 0.3682], ["Al", 0.9808, 0.7974, 0.4115], ["Al", 0.7844, 0.044, 0.9312], ["N", 0.2632, 0.8287, 0.8681], ["Si", 0.0197, 0.2237, 0.2892], ["O", 0.4697, 0.0835, 0.2896], ["O", 0.3162, 0.7525, 0.2589], ["O", 0.8066, 0.386, 0.8019], ["O", 0.6333, 0.5042, 0.3246], ["O", 0.9392, 0.9576, 0.1761], ["Si", 0.8441, 0.5, 0.1208], ["O", 0.5477, 0.9636, 0.4704], ["O", 0.0915, 0.2299, 0.1702], ["Si", 0.2971, 0.429, 0.6654], ["O", 0.9607, 0.9878, 0.7096], ["O", 0.9369, 0.586, 0.798], ["Al", 0.8958, 0.0216, 0.3029], ["O", 0.0331, 0.7029, 0.5227], ["O", 0.6424, 0.4101, 0.5275], ["O", 0.9046, 0.7447, 0.0516], ["O", 0.2134, 0.3947, 0.7728], ["O", 0.2743, 0.9955, 0.4727], ["Al", 0.2023, 0.8642, 0.2365], ["Si", 0.3743, 0.8246, 0.7786], ["O", 0.7369, 0.0223, 0.6132], ["N", 0.7641, 0.3789, 0.157], ["Si", 0.3904, 0.6475, 0.5858], ["Al", 0.7529, 0.7241, 0.0463], ["Al", 0.9747, 0.6972, 0.1812], ["Si", 0.3304, 0.2711, 0.4897], ["Al", 0.637, 0.8119, 0.8211], ["Al", 0.2767, 0.5991, 0.2742], ["Si", 0.682, 0.9828, 0.143], ["O", 0.4108, 0.7597, 0.4919], ["O", 0.9004, 0.9544, 0.9358], ["O", 0.7107, 0.8575, 0.0972], ["O", 0.2711, 0.2072, 0.3813], ["O", 0.7097, 0.6925, 0.8969], ["O", 0.1316, 0.0816, 0.5817], ["Al", 0.578, 0.4767, 0.6479], ["O", 0.8887, 0.7218, 0.309], ["N", 0.7347, 0.6021, 0.158], ["Al", 0.922, 0.8722, 0.8084], ["Al", 0.4535, 0.7265, 0.3415], ["O", 0.6594, 0.1989, 0.425], ["N", 0.4448, 0.3989, 0.6927], ["O", 0.1519, 0.5716, 0.361], ["O", 0.0966, 0.789, 0.1515], ["Al", 0.6013, 0.0668, 0.3778], ["Al", 0.792, 0.5417, 0.8293], ["O", 0.2112, 0.5009, 0.1696], ["Al", 0.4161, 0.0617, 0.1392], ["Al", 0.0661, 0.0992, 0.7201], ["N", 0.9789, 0.5372, 0.1653], ["N", 0.2641, 0.0166, 0.2024], ["O", 0.3663, 0.1684, 0.6038], ["O", 0.5094, 0.5767, 0.5483], ["Si", 0.1517, 0.7341, 0.8591], ["O", 0.4376, 0.2764, 0.8929], ["Si", 0.6965, 0.2768, 0.5344], ["O", 0.6993, 0.5777, 0.6986], ["Al", 0.159, 0.1147, 0.0981], ["Al", 0.0017, 0.5561, 0.9427], ["N", 0.2067, 0.2024, 0.9628], ["Si", 0.6523, 0.4733, 0.1877], ["Si", 0.2051, 0.506, 0.0207], ["O", 0.1246, 0.6937, 0.7263], ["O", 0.6304, 0.2305, 0.6556], ["Al", 0.3242, 0.0726, 0.3445], ["O", 0.1182, 0.9907, 0.0106], ["Al", 0.102, 0.9952, 0.4521], ["Al", 0.8181, 0.2345, 0.1186], ["O", 0.4915, 0.8409, 0.866], ["Al", 0.4918, 0.8756, 0.5713], ["N", 0.0227, 0.351, 0.3609], ["Al", 0.2334, 0.9803, 0.9081], ["O", 0.5504, 0.0038, 0.0883], ["O", 0.0481, 0.1004, 0.3536], ["O", 0.2112, 0.0562, 0.7665], ["O", 0.7139, 0.0107, 0.2801], ["Al", 0.9973, 0.8887, 0.0491], ["O", 0.7888, 0.1561, 0.8198], ["O", 0.6163, 0.7919, 0.6593], ["Al", 0.5173, 0.473, 0.4215], ["O", 0.5389, 0.4421, 0.111], ["O", 0.0132, 0.4948, 0.5752], ["O", 0.8523, 0.5182, 0.9776], ["N", 0.8535, 0.7813, 0.6778], ["Si", 0.8716, 0.2695, 0.8479], ["O", 0.3311, 0.4629, 0.9898], ["O", 0.0367, 0.8114, 0.8884], ["N", 0.1464, 0.6272, 0.9625], ["Al", 0.4394, 0.366, 0.0295], ["O", 0.5242, 0.1049, 0.7886], ["O", 0.8944, 0.2561, 0.9877], ["Al", 0.9855, 0.6612, 0.6684], ["O", 0.09, 0.4209, 0.9723], ["O", 0.2374, 0.3443, 0.5614], ["O", 0.4372, 0.3457, 0.4409], ["N", 0.375, 0.0388, 0.966], ["Al", 0.0811, 0.466, 0.2645], ["O", 0.4086, 0.7008, 0.7162], ["Si", 0.729, 0.7079, 0.6206], ["Al", 0.48, 0.2431, 0.7283], ["N", 0.675, 0.962, 0.854], ["O", 0.7421, 0.6781, 0.4861], ["N", 0.2741, 0.5608, 0.5871], ["N", 0.9277, 0.9418, 0.4517]]}, "run_times": ["r²SCAN and HSE06 on the channel's crystal in our DFT code (8 atoms): 8 s on 16 vCPUs (Intel Xeon).", "melt and quench of the insulator on the channel with PET-MAD, 10 runs (294 atoms): 1,476 to 3,070 s each on 16 vCPUs (AMD EPYC).", "r²SCAN relaxation of the stack in our DFT code, 10 runs (390 atoms): 144 to 233 s each on 16 vCPUs (AMD EPYC, Intel Xeon).", "melt, quench and vibrations of the glass with PET-MAD, on its energy's gradient, 6 runs (125 atoms): 3,963 to 4,292 s each on 4 vCPUs (AMD EPYC).", "r²SCAN relaxation of the glass in our DFT code, 6 runs (125 atoms): 87 to 322 s each on 16 vCPUs (AMD EPYC).", "levels of the glass in our DFT code, once with HSE06 and twice with dielectric-dependent PBE0, 6 runs (125 atoms): 143 to 251 s each on 16 vCPUs (AMD EPYC, Intel Xeon)."]}